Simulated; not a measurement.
{"formula": "TlBiVI6", "space_group": "P312", "property": "refractive index and optical absorption", "method": {"name": "r²SCAN+U+rVV10 by independent particles, moved to HSE06's gap, without excitons, local fields, phonons or spin–orbit coupling", "program": "dft", "known_error": "We have no test on magnets, and in our tests on 54 other crystals with direct gaps over 1.2 eV, it missed the refractive index measured below the gap by 3% on average."}, "notes": ["The onsets share the error of HSE06's gap. In our tests on 44 magnetic insulators of 3d metals, HSE06 missed the measured gap, mostly an edge of absorption, by 0.7 eV on average, and was usually too wide.", "The remaining notes are on the crystal's structure and ground state.", "In our tests on five chlorides and bromides, the gap in r²SCAN with a U was up to 1.5 eV too narrow.", "With spin–orbit coupling a gap in r²SCAN+U+rVV10 is usually too narrow, so it needn't be nearer the real one than the gap without.", "r²SCAN+U+rVV10 can choose the wrong magnetic order, or give one to a crystal that really has none."], "caution": "Some of these results are doubtful; see the notes after them.", "structure": {"cell": {"a": 7.641, "c": 7.368}, "sites": [["Tl", "1a", 0, 0, 0], ["Bi", "1d", "1/3", "2/3", 0.5], ["V", "1f", "2/3", "1/3", 0.5], ["I", "6l", 0.3758, 0.0208, 0.2675]], "relaxed_in": "r²SCAN+U+rVV10 (U = 1 eV on V)", "starting_structure": "a calculated one from the Alexandria database"}, "values": {"refractive_index_at_long_wavelengths": 2.36, "electronic_permittivity": 5.55, "refractive_index_at_589_nm": 2.55, "refractive_index_at_589_nm_by_polarisation": {"across c": 2.57, "along c": 2.5}, "birefringence_at_long_wavelengths": 0.054, "birefringence_at_589_nm": 0.071, "abbe_number": 8.0, "onset_of_direct_absorption_at_1_per_μm_eV": 2.84, "onset_above_band_gap_eV": 0.08, "onset_of_direct_absorption_at_10_per_μm_eV": 3.52, "direct_absorption_at_589_nm_per_μm": 0, "efficiency_of_an_ideal_solar_cell_0.5_μm_thick_by_direct_absorption_percent": 6.5}, "ground_state": {"method": "r²SCAN+U+rVV10", "program": "dft", "energy_above_hull_meV_per_atom": 45, "magnetic_order": "antiferromagnetic"}, "notes_on_the_results": {"notes": ["Every transition is moved up by 0.55 eV, which makes the least direct gap 2.79 eV, as in HSE06. The band gap in HSE06 is 2.76 eV, and without phonons nothing is absorbed between the two.", "The transition across r²SCAN+U+rVV10's least direct gap is weak: its Kane energy 2|p|²/m is 0.02 eV, as a mean over polarisations (0.02 across c and 0.03 along c). The first transition at that point whose mean Kane energy is 1 eV or more lies 0.76 eV higher.", "The polarisations' onsets lie close together: their spread, from where one reaches 1 per μm to where all do, is 0.05 eV.", "Up to 10 eV, the mean ε₂, smoothed by 0.1 eV, has peaks of 10 at 4.4 eV and 5.2 at 8.8 eV.", "Sunlight (AM1.5G) offers 3.4 mA/cm² above the band gap of 2.76 eV, of which a film 500 nm thick on a mirror, with no reflection at its front, absorbs 2.9. With only the radiative loss of a perfect absorber with that gap, a film's efficiency would be 6.5%.", "In a magnet one shift for all transitions is crude, and those within an ion's own shell, which colour many such crystals, are missing. If p, d or f levels of Tl, Bi and I form a band edge, spin–orbit coupling mixes them, which can brighten a weak or forbidden transition, though not one that parity forbids.", "The order of its spins splits polarisations that the given structure makes alike, so the spread of the onsets is unsure, and the birefringence may owe something to that order.", "Spin–orbit coupling, which is left out, narrows the band gap by an estimated 0.87 eV, and may move the onsets by as much. The absorption at 589 nm could then be much stronger. The Abbe number would be lower, with the edge so near to blue light. A solar cell's efficiency could be far from this one.", "The remaining notes are on the crystal's structure and ground state.", "The spins lie 7.4 Å or more apart and hardly couple, so they would be paramagnetic at all but the lowest temperatures.", "The ground state's band edges weren't searched for again with spin–orbit coupling, so its gap with that may be too wide."]}, "run_times": {"this_property": ["HSE06 single point with band energies (18 atoms, 12 k-points, bands at 6 k-points, spin-polarised): 2.8 min on 32 vCPUs (Intel Xeon).", "r²SCAN+U+rVV10 single point with independent-particle optics (18 atoms, 96 k-points, 277 bands, k·p interpolation between the k-points, spin-polarised): 8.6 min on 16 vCPUs (Intel Xeon).", "r²SCAN+U+rVV10 single point with independent-particle optics (18 atoms, 96 k-points, 1 k-point for the optics, 50 empty bands, spin-polarised): 4.3 min on 16 vCPUs (Intel Xeon).", "Together these used 4.9 vCPU-hours."]}}